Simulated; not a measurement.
{"formula": "YSn3", "space_group": "Pm-3m", "property": "relaxed structure and formation energy", "method": {"name": "r²SCAN", "program": "dft", "known_error": "On alloys and other crystals with few anions or none in our tests, it missed measured formation enthalpies by 0.05 eV per atom and volumes by 1.5% on average. Its competing phases and elements may have used one too. Put on one zero, their energies agreed within 0.13 meV per atom in nine of ten, but about one magnetic run in fifty ended in another state."}, "notes": ["A learned potential took the relaxation's first steps, and DFT finished it. No distortion of lower symmetry was looked for, except any that an order of spins or orbitals brings, so the crystal may be unstable against one.", "The values with spin–orbit coupling rest on a further run, with no atom moved. All the others leave it out.", "The hull is built from a list of measured and predicted phases of these elements, in the same method. Most of those were relaxed by a learned potential and then loosely by DFT, which in a few left the potential's cell as it was.", "In our tests the cohesive energies of 22 transition metals missed by 0.4 eV per atom on average, and a compound carries its elements' errors in proportion.", "The states at the Fermi level are averaged over about 0.1 eV.", "The measured crystal that matches it was made under high pressure, and may be only metastable at normal pressure.", "A real form can lie above another if it is made at high pressure or temperature. DFT can also misrank two forms, as r²SCAN puts rutile above anatase, and hcp Co above bcc.", "r²SCAN puts grey tin, the reference for Sn, about 0.1 eV per atom too far below white tin, the metal (against the real difference in Mehl et al., arXiv:2010.07168). So a metal's formation energy can be about 0.1 eV too high for each Sn atom, as our fit to measured intermetallics also finds, with a wide scatter. That changes its energy above the hull only where elemental Sn is a competing phase."], "values": {"formation_energy_eV_per_atom": -0.398, "energy_above_hull_meV_per_atom": 82, "cohesive_energy_eV_per_atom": 3.87, "band_gap_eV": 0.0, "states_at_fermi_level_per_eV_per_atom": 0.6, "unenhanced_sommerfeld_coefficient_mJ_per_K2_per_mol_of_atoms": 1.42, "density_g_per_cm3": 7.14, "volume_Å3_per_atom": 25.89, "magnetic_order": "none", "formation_energy_with_spin_orbit_eV_per_atom": -0.397, "band_gap_with_spin_orbit_eV": 0.0, "states_at_fermi_level_with_spin_orbit_per_eV_per_atom": 0.61, "dimensions_of_bonding": 3, "is_polar": false, "nearest_neighbours_Å": {"Y–Sn": 3.32}, "neighbours": {"Y": "12 Sn at 3.32 Å [cuboctahedron]", "Sn": "4 Y at 3.32 Å and 8 Sn at 3.32 Å [cuboctahedron]"}, "lowest_mixture_of_other_formulas": [{"formula": "Y2Sn5", "space_group": "Pmmn", "share_of_atoms": 0.875, "formation_energy_eV_per_atom": -0.549, "structure_is_by_analogy": true}, {"formula": "Sn", "share_of_atoms": 0.125}], "energy_above_that_mixture_meV_per_atom": 82}, "measured": ["Measured at an unlisted temperature: a = 4.666 Å (Miller and Hall, Inorganic Chemistry 11, 1188, 1972; COD 4343790). That crystal was made under high pressure. The relaxed volume is 1.9% larger.", "Measured: formation enthalpy -209.2 kJ/mol (calorimetry).", "Measured: formation enthalpy -0.5421 eV/atom (calorimetry)."], "structure": {"cell": {"a": 4.696}, "sites": [["Y", "1a", 0, 0, 0], ["Sn", "3c", 0, 0.5, 0.5]], "relaxed_in": "r²SCAN", "before_relaxation": {"source": "a measured one from the Crystallography Open Database", "space_group": "Pm-3m", "cell": {"a": 4.666}, "sites": [["Y", "1a", 0, 0, 0], ["Sn", "3c", 0, 0.5, 0.5]]}}, "notes_on_the_results": {"notes": ["The formation energy is relative to hcp Y (ferromagnetic in r²SCAN, unlike the real metal; the moments lower it by about 40 meV per atom) and grey Sn.", "Another structure of this formula, one built by analogy with a form of YGe₃, in space group Cmcm, lies 77 meV per atom below the crystal. That structure has a formation energy of −0.475 eV per atom and 26.7 Å³ per atom, and is listed with 8 atoms in its primitive cell. On its own mesh of k-points, that structure's gap is zero in r²SCAN.", "The relaxed crystal is itself among the listed phases, one from the Materials Project, and the Materials Project or the COD lists a sample in its space group.", "No lower state came from starting with parallel or opposed spins."]}, "run_times": {"relaxation_and_ground_state": ["The learned potential PET-MAD, first guess at the structure, which DFT may not use (4 atoms): 13 s on 4 vCPUs (AMD EPYC).", "r²SCAN single point, 8 runs: from 3 s (4 atoms, 500 k-points, light settings) to 7 s (4 atoms, 500 k-points, spin-polarised, light settings) on 4 vCPUs (AMD EPYC), summing to 42 s.", "r²SCAN relaxation, 2 runs (4 atoms, 4 steps): 4 s (500 k-points) and 9 s (2,048 k-points) on 4 vCPUs (AMD EPYC).", "r²SCAN single point with band energies (4 atoms, 500 k-points, bands at 85 k-points): 8 s on 4 vCPUs (AMD EPYC).", "r²SCAN single point with density of states (4 atoms, 1,372 k-points): 4 s on 4 vCPUs (AMD EPYC).", "r²SCAN+SOC single point with density of states (4 atoms, 1,372 k-points): 8 s on 16 vCPUs (AMD EPYC).", "Together these used 7.5 vCPU-minutes."]}}